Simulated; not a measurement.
{"compound": "Ir(thd)3", "formula": "C33H57IrO6", "g_per_mol": 742.0, "ligands_with_charges_guessed_from_their_bond_lengths": {"thd": "CC(C)(C)C(=O)C=C([O-])C(C)(C)C, bound by 2 O in the start"}, "crystal": "This packing is hypothetical. The start is the measured structure of Sc(thd)3 (at 173 K, Aaron J. Rossini and Robert W. Schurko, 2006, doi:10.1021/ja060477w; COD 4110801), with its Sc replaced by Ir. A real crystal of the compound, if there is one, may pack or join in another way, which would probably make it less volatile. Some of its sites were disordered, and only one of each was kept. As it's used here, it's in C2/c and is made of molecules, with 4 C33H57IrO6 in a primitive cell.", "method": "Plane-wave PAW DFT in VASP 6.6.1, at 520 eV, without spin–orbit coupling. rev-vdW-DF2 relaxed the crystal, with its cell and in its starting symmetry unless a mode at Γ proved clearly unstable, and the free molecule. r²SCAN-D4, r²SCAN+rVV10 and, in all but the dearest crystals, PBE0-D4 are single points on those structures. The compound is taken to stay this crystal and to evaporate whole: melting, other crystal forms, the loss of a ligand and decomposition weren't calculated, so a value doesn't show that it can be sublimed. Each molecule is in a cube that keeps it over 9 Å from its images, with a dipole correction. The crystal's k-mesh is 2×2×1 for its energies, in a primitive cell of 13.3×13.3×22.5 Å, and repeats over at least 10.5 Å for its relaxation. PBE0's exact exchange is cut off at 7 Å in both phases. No larger or smaller molecule was tried in the vapour. Its vibrations weren't calculated, so it has no vapour pressure, and the crystal's stability is untested.", "known_errors": ["In a check against measurements, rev-vdW-DF2 met our marks for enthalpies and temperatures, but missed our mark for changes between like compounds. They're mostly halides, carbonyls, cyclopentadienyls and β-diketonates, with no amide or alkoxide. Some vibrations, single points and gases' shapes were redone after its first scores.", "On 69 measured crystals the enthalpy's mean error was 13% in rev-vdW-DF2, 13% in r²SCAN-D4, 19% in r²SCAN+rVV10 and 11% in PBE0-D4, with biases of +8%, +3%, +17% and +3%. Part of that is the measurements', as two of one compound differ by 13% on average, in the 39 that have several. In rev-vdW-DF2 the change between 92 like pairs was off by 14 kJ/mol (81% of its mean size), with the right sign in 40 of the 53 changes of 10 kJ/mol or more.", "On 29, the kelvins at which a measured pressure is reached were off by 8%, 12%, 8% and 12%, in that order of methods, and the pressures by a mean 1.0, 1.6, 1.0 and 1.7 powers of ten. For the 16 metal-organics, hypothetical packings included, log10 of the calculated pressure over the measured one averaged +1.2, +1.9, +0.1 and +2.4, and 9 M(acac)3's entropies of sublimation were 12 to 20% too high, which r²SCAN+rVV10's high enthalpies offset.", "Hypothetical packings were off by 24% in 25 enthalpies and 15% in 6 temperatures, in rev-vdW-DF2. The worst temperature, ZrBr4's, was off by -44%.", "A second DFT program, our DFT code, repeated 44 early crystals' static energies on the same structures. It differed by a mean 1.5% in r²SCAN+rVV10, but was always lower in rev-vdW-DF2: by 4 to 7% for compounds with carbon, and by up to 18% for halides.", "In small crystals, 680 eV (six tested) or finer grids (five) moved the static energies by 0.6% at most. Another 3 Å on the least vacuum and the mesh's least repeat (eleven) moved them by up to 0.3%, or 2% in SbI3. A larger cell for the vibrations moved six crystals' entropies by up to 1.6%, and their lowest optical modes by up to 7%, but in 39 whose first cell had forces of over 0.04 eV/Å it moved the entropy by up to 6%, and in 17 of those a low mode by 10 to 58%. ", "For a random 30 early molecules of over 35 atoms, a longer search of the gas's shapes, from another seed, gained at most 0.6 kJ/mol (0.3% of the static energy). "], "spin": {"net_unpaired_electrons": "0", "about": "The lowest that was found in r²SCAN, for the molecule in its starting shape. It's held in both phases, with the crystal's molecules parallel.", "others_in_kJ_per_mol_above_it": {"2": 174}}, "sublimation": [{"change": "Ir(thd)3, crystal → Ir(thd)3, gas", "static_energy_kJ_per_mol": {"rev-vdW-DF2": 144.0, "r²SCAN-D4": 122.7, "r²SCAN+rVV10": 147.5, "PBE0-D4": 117.9, "range": "29.6 kJ/mol, 22% of their mean size"}, "enthalpy_at_298_K_kJ_per_mol_guessed_as_2RT_less": {"rev-vdW-DF2": 139.0, "r²SCAN-D4": 117.8, "r²SCAN+rVV10": 142.5, "PBE0-D4": 113.0, "range": "29.5 kJ/mol, 23% of their mean size"}}], "parts_of_the_first_static_energy_kJ_per_mol": {"parting_the_rigid_molecules_in_rev-vdW-DF2": 162.0, "their_relaxing_in_the_gas_in_rev-vdW-DF2": -18.0, "the_D4_term_of_r²SCAN-D4": 107.0, "the_D4_term_of_PBE0-D4": 166.2}, "in_rev-vdW-DF2": {"mean_bonds_Å": {"relaxed_crystal": {"Ir–O": 2.016}, "gas": {"Ir–O": 2.009}}, "crystal": {"density_g_per_cm3": 1.365, "short_contacts_between_molecules_Å": {"C···H": 2.67, "H···H": 2.14, "C···C": 3.42}, "space_group": "C2/c", "hall_symbol": "-C 2yc", "cell_Å_and_degrees": [19.997, 17.463, 22.719, 90.0, 114.419, 90.0], "fractional_sites": "Ir 0.5000 0.5388 0.2500; Ir 0.5000 0.0352 0.2500; O 0.4385 0.6153 0.2735; O 0.5790 0.5324 0.3409; O 0.9411 0.9619 0.2740; O 0.4274 0.0292 0.2901; O 0.5664 0.1109 0.3161; O 0.4374 0.9584 0.1851; C 0.5065 0.5959 0.3877; C 0.0000 0.8538 0.2500; C 0.4472 0.6236 0.3328; C 0.5681 0.5555 0.3903; C 0.9479 0.8891 0.2678; C 0.3389 0.7127 0.2819; C 0.8337 0.0960 0.3448; C 0.4063 0.7122 0.4020; C 0.7042 0.5530 0.4553; C 0.6247 0.4432 0.4584; C 0.6227 0.5669 0.5138; C 0.8946 0.8647 0.3480; C 0.8991 0.7560 0.2779; C 0.8146 0.8673 0.2286; C 0.3826 0.6625 0.3408; C 0.6295 0.5312 0.4549; C 0.8901 0.8428 0.2807; C 0.5057 0.0941 0.3871; C 0.5000 0.8502 0.2500; C 0.4423 0.0536 0.3479; C 0.5628 0.1200 0.3711; C 0.4462 0.8855 0.1952; C 0.8089 0.5633 0.3220; C 0.8974 0.5618 0.4383; C 0.3793 0.9431 0.3709; C 0.1037 0.7493 0.4205; C 0.6498 0.1325 0.4897; C 0.6939 0.1612 0.4042; C 0.3131 0.8573 0.1381; C 0.4029 0.7524 0.1465; C 0.3923 0.8655 0.0762; C 0.8829 0.5314 0.3709; C 0.6273 0.1652 0.4213; C 0.3894 0.8389 0.1397; H 0.5049 0.6092 0.4339; H 0.0000 0.7916 0.2500; H 0.3721 0.7617 0.2789; H 0.2901 0.7352 0.2870; H 0.3209 0.6801 0.2366; H 0.7819 0.1186 0.3439; H 0.8618 0.0629 0.3896; H 0.8206 0.0569 0.3035; H 0.4458 0.7568 0.4029; H 0.4309 0.6784 0.4469; H 0.3575 0.7411 0.4026; H 0.7488 0.5326 0.5003; H 0.7097 0.6157 0.4528; H 0.7108 0.5274 0.4138; H 0.6684 0.4218 0.5035; H 0.6308 0.4165 0.4170; H 0.0712 0.9255 0.4573; H 0.6699 0.5491 0.5581; H 0.5726 0.5481 0.5186; H 0.6227 0.6300 0.5120; H 0.8514 0.8344 0.3571; H 0.9483 0.8484 0.3862; H 0.8873 0.9267 0.3514; H 0.8544 0.7273 0.2858; H 0.9512 0.7357 0.3159; H 0.8965 0.7363 0.2310; H 0.7703 0.8404 0.2381; H 0.8085 0.8496 0.1799; H 0.8080 0.9298 0.2286; H 0.0110 0.6083 0.4354; H 0.5000 0.7879 0.2500; H 0.7977 0.5435 0.2729; H 0.8093 0.6264 0.3221; H 0.7639 0.5443 0.3347; H 0.9010 0.6248 0.4403; H 0.9482 0.5382 0.4761; H 0.8516 0.5452 0.4506; H 0.3348 0.9242 0.3843; H 0.4315 0.9187 0.4061; H 0.3688 0.9202 0.3228; H 0.0564 0.7541 0.4335; H 0.0884 0.7758 0.3726; H 0.1495 0.7825 0.4561; H 0.6614 0.0706 0.4911; H 0.1075 0.6414 0.5081; H 0.7002 0.1615 0.5234; H 0.7108 0.1013 0.4033; H 0.7404 0.1926 0.4409; H 0.6820 0.1863 0.3566; H 0.3021 0.9192 0.1322; H 0.2702 0.8269 0.0974; H 0.3096 0.8388 0.1831; H 0.4566 0.7376 0.1470; H 0.3607 0.7235 0.1042; H 0.4000 0.7281 0.1900; H 0.3833 0.9276 0.0694; H 0.3499 0.8356 0.0349; H 0.4463 0.8524 0.0762"}, "gas": {"Ir(thd)3": {"search": "The learned potential OrbMol-v2 relaxed 32 shaken starts, with any groups turned, and no other isomer tried. DFT relaxed the shape that it has in the crystal's start, and the potential's lowest. They ended within 0.3 kJ/mol.", "ligand_atoms_at_bonding_distance": "Ir has 6 O", "dipole_D": 0.01, "structure_Å": "Ir 0.000 0.000 0.000; O -1.117 1.314 -1.030; O -1.493 -1.304 0.330; O -0.535 0.921 1.704; O 1.584 1.180 -0.368; O 0.382 -0.921 -1.745; O 1.179 -1.192 1.108; C -3.126 0.013 -0.838; C 1.257 2.517 1.600; C 1.870 -2.530 -0.762; C -2.379 1.134 -1.237; C -2.687 -1.114 -0.121; C 0.104 1.945 2.164; C 1.933 2.135 0.429; C 1.158 -1.950 -1.826; C 1.872 -2.150 0.591; C -2.835 3.571 -1.123; C -2.262 2.484 -3.324; C -4.511 2.113 -2.282; C -3.640 -2.460 1.741; C -3.043 -3.547 -0.453; C -5.063 -2.074 -0.286; C -1.976 2.939 3.083; C 0.214 3.702 4.033; C -0.586 1.370 4.485; C 2.959 3.382 -1.463; C 4.339 1.794 -0.075; C 3.635 4.007 0.868; C -0.190 -2.930 -3.664; C 2.175 -3.712 -3.393; C 1.726 -1.375 -4.179; C 1.804 -3.401 2.741; C 3.705 -1.827 2.232; C 3.551 -4.036 1.059; C -3.019 2.309 -1.992; C -3.628 -2.282 0.209; C -0.539 2.505 3.442; C 3.211 2.847 -0.039; C 1.236 -2.508 -3.255; C 2.739 -2.871 1.635; H -4.174 0.017 -1.119; H 1.678 3.361 2.137; H 2.496 -3.378 -1.017; H -3.365 3.466 -0.162; H -3.242 4.450 -1.647; H -1.770 3.745 -0.912; H -2.664 3.351 -3.872; H -2.376 1.591 -3.960; H -1.190 2.643 -3.144; H -5.099 2.011 -1.357; H -4.693 1.229 -2.913; H -4.892 2.993 -2.823; H -4.269 -3.322 2.013; H -4.051 -1.565 2.236; H -2.623 -2.627 2.122; H -3.665 -4.422 -0.205; H -2.017 -3.729 -0.103; H -3.021 -3.440 -1.550; H -5.671 -2.950 -0.009; H -5.109 -1.969 -1.381; H -5.530 -1.187 0.172; H -1.966 3.748 2.335; H -2.492 3.308 3.984; H -2.545 2.093 2.670; H 0.250 4.552 3.333; H -0.307 4.042 4.942; H 1.244 3.438 4.319; H -1.086 1.724 5.401; H 0.431 1.042 4.753; H -1.136 0.504 4.092; H 3.873 3.859 -1.851; H 2.153 4.133 -1.463; H 2.668 2.566 -2.140; H 5.268 2.253 -0.449; H 4.067 0.956 -0.732; H 4.533 1.394 0.934; H 4.553 4.463 0.465; H 3.854 3.668 1.893; H 2.865 4.793 0.914; H -0.189 -3.298 -4.703; H -0.563 -3.738 -3.013; H -0.883 -2.079 -3.589; H 2.176 -4.050 -4.441; H 1.849 -4.560 -2.770; H 3.212 -3.456 -3.124; H 1.749 -1.727 -5.223; H 2.743 -1.055 -3.901; H 1.060 -0.503 -4.112; H 2.398 -3.884 3.533; H 1.100 -4.147 2.335; H 1.220 -2.582 3.183; H 4.319 -2.292 3.020; H 3.148 -0.985 2.667; H 4.382 -1.430 1.457; H 4.141 -4.498 1.866; H 4.255 -3.701 0.282; H 2.902 -4.817 0.632"}}}, "run_times": ["r²SCAN single point on a molecule, to choose its spin, in VASP, 2 runs (97 atoms): 79 to 291 s each on 32 vCPUs (AMD EPYC).", "rev-vdW-DF2 relaxation of a crystal and its cell in VASP (388 atoms): 10,858 s on 32 vCPUs (AMD EPYC).", "single points on a crystal, up to r²SCAN+rVV10, in VASP (388 atoms): 3,305 s on 32 vCPUs (AMD EPYC).", "single points in VASP, with no result as it passed its time limit: 54,004 s on 32 vCPUs (Intel Xeon).", "single points on a crystal, up to PBE0, in VASP (388 atoms): 31,209 s on 60 vCPUs (Intel Xeon).", "rev-vdW-DF2 single point on a molecule in its crystal's shape, in VASP, 2 runs (97 atoms): 358 to 444 s each on 32 vCPUs (AMD EPYC).", "a search of a molecule's shapes, with the learned potential OrbMol-v2 (97 atoms): 308 s on 8 vCPUs (Intel Xeon).", "rev-vdW-DF2 relaxation of a molecule in VASP, 2 runs (97 atoms): 1,609 to 2,994 s each on 32 vCPUs (AMD EPYC, Intel Xeon).", "single points on a molecule, up to r²SCAN+rVV10, in VASP (97 atoms): 907 s on 32 vCPUs (Intel Xeon).", "single points on a molecule, up to PBE0, in VASP (97 atoms): 775 s on 32 vCPUs (AMD EPYC)."]}